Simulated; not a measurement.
{"formula": "La2MgZrO6", "space_group": "P2_1/c", "property": "lattice thermal conductivity", "of": {"temperature_K": 300}, "method": {"name": "the phonons' Boltzmann equation with three-phonon, four-phonon and isotope scattering, and wave-like tunnelling between branches, on forces from r²SCAN", "program": "The DFT code, phono3py 4.13 and FourPhonon 1.3, with our own scripts for the force constants", "known_error": "In our test of r²SCAN near 300 K on 44 crystals that are bonded in three dimensions, it lay typically 13% above single crystals' measured values and 50% above polycrystals', and one in ten was off by a factor of 2."}, "notes": ["The crystal is taken as perfectly ordered, and any mixing of its elements on one kind of site, as in a solid solution, would usually lower the conductivity, and greatly if their masses differ widely.", "The conductivity is a mean over directions, for the perfect lattice as it is at 0 K, whether or not that survives to this temperature.", "The force constants were fitted to the forces in 70 randomly displaced supercells, with Born charges found by perturbation theory with r²SCAN.", "The strongest bonds set the cubic forces' share, which says little of a loosely held atom.", "The carriers' medians are weighted by the heat that each mode carries, and that of the free path needn't be the product of the other two. These medians follow whichever modes still carry the heat, so more scattering can raise them.", "Branches are counted from the lowest at each wavevector.", "The phonons' mesh has 315 wavevectors, and a listed mode's share of the heat is that of all its equivalent wavevectors together. The modes nearest Γ also stand for the longer waves that the mesh misses, so their shares, and those of the lowest frequencies, depend on the mesh.", "Tunnelling between branches is in the conductivity, and is left out of the shares of the heat and of the medians.", "Wavevectors q are in the reciprocal axes of the conventional cell.", "The remaining notes are on the crystal's structure and ground state.", "The gap in r²SCAN is typically 20 to 30% too narrow, by our tests."], "values": {"conductivity_W_per_m_K": 3.8, "conductivity_by_axis_W_per_m_K": {"a": 4.0, "b": 3.4, "c": 4.0}, "isotopically_pure_conductivity_W_per_m_K": 3.8, "conductivity_in_100_nm_grains_W_per_m_K": 2.5, "conductivity_by_axis_within_one_100_nm_grain_W_per_m_K": {"a": 2.6, "b": 2.2, "c": 2.6}, "frequency_below_which_heat_is_carried_in_100_nm_grains_cm-1": {"50%": 64, "90%": 257}, "percent_of_heat_by_the_lowest_three_branches_in_100_nm_grains": 69, "lattice_thermal_diffusivity_mm2_per_s": 1.5, "isochoric_heat_capacity_MJ_per_m3_K": 2.54, "heat_carriers": {"median_free_path_nm": 55, "median_speed_km_per_s": 3.1, "median_lifetime_ps": 15, "percent_of_heat_capacity_that_carries_half_the_heat": 0.34}, "frequency_below_which_heat_is_carried_cm-1": {"50%": 50, "90%": 167}, "percent_of_heat_by_frequency_cm-1": {"0 to 50": 47, "50 to 100": 37, "100 to 150": 6, "150 to 200": 2, "200 to 250": 2, "250 to 300": 2, "over 300": 5}, "percent_of_heat_by_branch": {"1": 22, "2": 30, "3": 28, "4": 1, "5": 1, "6": 0, "7 to 60": 16}, "modes_that_carry_the_most_heat": [{"branch": 3, "at": "q = (1/9, 0, −1/5)", "equivalent_wavevectors": 2, "frequency_cm-1": 48, "speed_km_per_s": 6.2, "lifetime_ps": 32, "percent_of_heat": 6.0}, {"branch": 3, "at": "q = (1/9, 0, 0)", "equivalent_wavevectors": 2, "frequency_cm-1": 51, "speed_km_per_s": 6.0, "lifetime_ps": 29, "percent_of_heat": 5.4}, {"branch": 2, "at": "q = (0, 1/7, 0)", "equivalent_wavevectors": 2, "frequency_cm-1": 32, "speed_km_per_s": 3.8, "lifetime_ps": 45, "percent_of_heat": 3.9}, {"branch": 3, "at": "q = (0, 1/7, 0)", "equivalent_wavevectors": 2, "frequency_cm-1": 47, "speed_km_per_s": 5.1, "lifetime_ps": 23, "percent_of_heat": 3.6}, {"branch": 1, "at": "q = (0, 0, 1/5)", "equivalent_wavevectors": 2, "frequency_cm-1": 30, "speed_km_per_s": 3.5, "lifetime_ps": 50, "percent_of_heat": 3.3}, {"branch": 2, "at": "q = (1/9, 1/7, −1/5)", "equivalent_wavevectors": 4, "frequency_cm-1": 40, "speed_km_per_s": 3.4, "lifetime_ps": 28, "percent_of_heat": 3.1}, {"branch": 2, "at": "q = (0, 0, 1/5)", "equivalent_wavevectors": 2, "frequency_cm-1": 32, "speed_km_per_s": 3.7, "lifetime_ps": 42, "percent_of_heat": 3.0}, {"branch": 2, "at": "q = (1/9, 0, −1/5)", "equivalent_wavevectors": 2, "frequency_cm-1": 26, "speed_km_per_s": 3.4, "lifetime_ps": 51, "percent_of_heat": 2.9}], "heat_capacity_weighted_anharmonic_linewidth_percent_of_frequency": 2.9, "cubic_forces_at_classical_thermal_displacements_percent_of_harmonic": 14, "four_phonon_percent_of_heat_carrying_phonons_scattering": 6, "tunnelling_percent_of_conductivity": 12}, "structure": {"cell": {"a": 5.671, "b": 5.784, "c": 9.856, "beta": 124.85}, "sites": [["La", "4e", 0.2377, 0.0435, 0.7488], ["Mg", "2a", 0, 0, 0], ["Zr", "2d", 0.5, 0, 0.5], ["O", "4e", 0.1548, 0.2035, 0.4498], ["O", "4e", 0.2432, 0.7061, 0.4471], ["O", "4e", 0.348, 0.0315, 0.2507]], "relaxed_in": "r²SCAN", "starting_structure": "a calculated one from the Alexandria database"}, "ground_state": {"method": "r²SCAN", "program": "dft", "energy_above_hull_meV_per_atom": 4, "magnetic_order": "none"}, "notes_on_the_results": {"notes": ["The conductivity would be 6% higher without four-phonon scattering, and unchanged in the relaxation-time approximation.", "Our own correction for the longest sound waves, which phono3py's mesh samples poorly, gives 19% of the conductivity.", "The grains' walls are taken to scatter every phonon. The conductivity in grains includes 0.45 W/(m K) of tunnelling, which was calculated again with the walls' scattering added to the modes' widths. The values by axis within one grain include tunnelling.", "Tunnelling isn't calculated again for the mean values without four-phonon scattering and with one isotope of each element, but is held at 0.45 W/(m K).", "By the fitted force constants, the lowest optical mode at Γ is 87 cm⁻¹, with 78% of its kinetic energy on La and 13% on Zr; and the lowest mode of the waves that double the cell, at q = (0, 0, 1/2), is 67 cm⁻¹, moving the atoms mostly along a, with 65% of its kinetic energy on La, 19% on Zr and 14% on O. A mode can be low because its atoms are heavy, so these shares needn't show which atom is held most loosely.", "A separate calculation of its harmonic spectrum, by frozen waves, found no imaginary mode at its own wavevectors."]}, "run_times": {"this_property": ["Drawing of randomly displaced supercells: 3 s on 4 vCPUs (AMD EPYC).", "r²SCAN single point, 74 runs: from 6 s (60 atoms, 6 k-points) to 31 s (100 atoms, 9 k-points) on 16 vCPUs (AMD EPYC), summing to 19 min.", "r²SCAN DFPT permittivity and Born charges with their ground state (20 atoms, 36 k-points, further k-points of its own for the field's response): 18 s on 16 vCPUs (AMD EPYC).", "phono3py and FourPhonon, phonon Boltzmann transport with three-phonon scattering and randomly sampled four-phonon processes, after a fit of force constants to given forces (20 atoms, 315 three-phonon q-points): 5.5 min on 16 vCPUs (AMD EPYC).", "Together these used 6.7 vCPU-hours."]}}